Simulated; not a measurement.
{"formula": "BaCd2As2", "space_group": "P-3m1", "property": "Seebeck coefficient against doping and temperature", "of": {"carriers": "electrons"}, "method": {"name": "Boltzmann equation at a constant relaxation time, on HSE06's bands with spin–orbit coupling", "program": "The DFT code and BoltzTraP2 26.3.1", "known_error": "In our tests on 16 doped crystals with gaps under 1 eV in r²SCAN, it missed 66 measured coefficients by 20 μV/K in the median, and nine in ten by under 70. Our tests had bands that were fitted to HSE06's levels at fewer k-points."}, "notes": ["Each mass is that of one parabolic band with as many electrons and the same conductivity or Seebeck coefficient.", "The values without an axis are for grains of all orientations side by side.", "While one sign of carrier conducts, the coefficient depends on how the relaxation time changes with energy, and not on its length. The second set of values has scattering in proportion to the density of states, which in doped crystals missed measurements by more, nearly always falling short, and sometimes had the wrong sign.", "Doping only moves the Fermi level in the static crystal's bands, which is crude at 10²¹ per cm³. Phonon drag and polarons are left out, and whether the crystal can be so doped or so heated isn't calculated."], "caution": "Some of these results are doubtful; see the notes after them.", "values": {"net_doping_per_cm3": [1e+18, 1e+19, 1e+20, 1e+21], "seebeck_coefficient_microvolt_per_K": {"300 K": [-297, -165, -45, null], "600 K": [-431, -246, -90, null], "900 K": [-491, -303, -136, null]}, "seebeck_coefficient_with_scattering_by_density_of_states_microvolt_per_K": {"300 K": [-159, -43, -19, null], "600 K": [-299, -134, -45, null], "900 K": [-381, -200, -67, null]}, "seebeck_coefficient_by_axis_microvolt_per_K": {"a": {"300 K": [-310, -171, -43, null], "600 K": [-436, -248, -87, null], "900 K": [-492, -302, -132, null]}, "c": {"300 K": [-201, -58, -119, null], "600 K": [-348, -187, -168, null], "900 K": [-459, -315, -208, null]}}, "conductivity_over_relaxation_time_1e18_per_ohm_m_s": {"300 K": [0.23, 2.0, 15, null], "600 K": [0.19, 1.8, 14, null], "900 K": [0.16, 1.6, 13, null]}, "conductivity_over_relaxation_time_by_axis_1e18_per_ohm_m_s": {"a": {"300 K": [0.31, 2.8, 22, null], "600 K": [0.26, 2.5, 20, null], "900 K": [0.23, 2.2, 19, null]}, "c": {"300 K": [0.081, 0.34, 1.1, null], "600 K": [0.031, 0.23, 1.6, null], "900 K": [0.023, 0.2, 1.8, null]}}, "undoped_seebeck_coefficient_microvolt_per_K": {"600 K": -435, "900 K": -294}, "undoped_seebeck_coefficient_with_scattering_by_density_of_states_microvolt_per_K": {"600 K": -644, "900 K": -446}, "undoped_seebeck_coefficient_by_axis_microvolt_per_K": {"a": {"600 K": -530, "900 K": -376}, "c": {"600 K": 319, "900 K": 355}}, "undoped_conductivity_over_relaxation_time_1e18_per_ohm_m_s": {"600 K": 0.00055, "900 K": 0.021}, "undoped_conductivity_over_relaxation_time_by_axis_1e18_per_ohm_m_s": {"a": {"600 K": 0.00073, "900 K": 0.028}, "c": {"600 K": 0.00018, "900 K": 0.007}}, "undoped_carriers_of_each_sign_per_cm3": {"600 K": 2200000000000000.0, "900 K": 9.6e+16}, "fermi_level_above_the_conduction_band_bottom_eV": {"300 K": [0.0, 0.08, 0.25, null], "600 K": [-0.1, 0.03, 0.23, null], "900 K": [-0.22, -0.03, 0.21, null]}, "conductivity_mass_in_electron_masses": {"300 K": [0.12, 0.14, 0.19, null], "600 K": [0.15, 0.16, 0.2, null], "900 K": [0.18, 0.18, 0.22, null]}, "seebeck_mass_in_electron_masses": {"300 K": [0.21, 0.33, 0.33, null], "600 K": [0.31, 0.33, 0.34, null], "900 K": [0.34, 0.35, 0.38, null]}, "highest_power_factor_over_relaxation_time_1e10_W_per_m_K2_s": {"300 K": 5.9, "600 K": 18, "900 K": 44}, "doping_at_that_power_factor_per_cm3": {"300 K": 2e+19, "600 K": 5e+20, "900 K": 6e+20}, "seebeck_coefficient_at_that_power_factor_microvolt_per_K": {"300 K": -130, "600 K": -63, "900 K": -95}, "with_a_coefficient_of_at_least_100_microvolt_per_K": {"highest_power_factor_over_relaxation_time_1e10_W_per_m_K2_s": {"600 K": 14, "900 K": 27}, "doping_at_that_power_factor_per_cm3": {"600 K": 4e+19, "900 K": 2e+20}, "seebeck_coefficient_at_that_power_factor_microvolt_per_K": {"600 K": -153, "900 K": -100}}, "gap_of_these_bands_eV": 0.89}, "structure": {"cell": {"a": 4.521, "c": 7.688}, "sites": [["Ba", "1a", 0, 0, 0], ["Cd", "2d", "1/3", "2/3", 0.3708], ["As", "2d", "1/3", "2/3", 0.7367]], "relaxed_in": "r²SCAN+rVV10", "starting_structure": "a calculated one from the Materials Project"}, "ground_state": {"method": "r²SCAN+rVV10", "program": "dft", "energy_above_hull_meV_per_atom": 0, "magnetic_order": "none"}, "notes_on_the_results": {"notes": ["HSE06's levels were calculated at every k-point. A rough fit to them, from r²SCAN's bands, served only to choose the first of those k-points.", "The bands have a gap of 0.89 eV, against a gap of 0.67 eV in r²SCAN with spin–orbit coupling. HSE06 was made self-consistent on a thin k-mesh, which can widen a narrow gap by about 0.05 eV.", "Within 0.3 eV of their bottom, the conduction bands have minima at Γ (one valley), at A (one valley, 0.08 eV higher) and at Γ (one valley, 0.21 eV higher). Valleys with a barrier of under 15 meV between them count as one. Where two bands cross, the interpolation can make the crossing look like a valley.", "The sums count the calculated bands' states within 1.2 eV of the band edges, with BoltzTraP2's limit on the Fermi function's argument (fd._FD_XMAX) set to 60. For the second set, our script finds the mean squared velocity at each energy in bins of 0.005 meV, on up to eight randomly shifted k-meshes.", "BoltzTraP2 interpolated the bands from 139 k-points that symmetry leaves distinct, and misses further points near the edges by about 1 meV. As a check, the sums were repeated with those further points in the interpolation, with other random shifts. That changes the given tables of Seebeck coefficients and conductivities by 3% or less, with a coefficient's size taken as at least 86 μV/K and at most 500.", "The undoped values hang on the gap, and the coefficient above all on the assumption that electrons and holes have the same relaxation time. At 600 and 900 K they hold only for a perfect crystal, since a real one's defects can outnumber so few carriers. At 300 K so few carriers cross the gap that they aren't given.", "A null Seebeck coefficient at one doping is where the Fermi level would lie over 0.5 eV beyond the gap, which wasn't calculated.", "The highest power factor is sought among the dopings of 10¹⁷ to 10²¹ per cm³ that give the coefficient the carriers' own sign, and leave the Fermi level within 0.5 eV of the gap. At 600 and 900 K it is still rising at one of those limits. At 600 and 900 K its coefficient is under 100 μV/K in size, so the carriers' own conduction of heat would leave a poor thermoelectric.", "The remaining notes are on the crystal's structure and ground state.", "Learned potentials relaxed some other structures of this formula and put them higher, and DFT didn't calculate them, so one may still be lower.", "At its size, the gap in r²SCAN+rVV10 is typically 20 to 40% too narrow, by our tests, and can be under half the real one."]}, "run_times": {"this_property": ["r²SCAN single point, 2 runs (5 atoms): 4 s (75 k-points) and 6 s (320 k-points) on 4 vCPUs (AMD EPYC).", "r²SCAN single point with band energies, 5 runs (5 atoms, 196 k-points): from 5 s (bands at 6 k-points) to 11 s (bands at 118 k-points) on 4 vCPUs (AMD EPYC), summing to 35 s.", "r²SCAN+SOC single point with band energies, 4 runs (5 atoms, 196 k-points): from 7 s (bands at 40 k-points) to 12 s (bands at 72 k-points) on 16 vCPUs (AMD EPYC), summing to 37 s.", "r²SCAN+SOC single point with band energies (5 atoms, 196 k-points, bands at 7 k-points): 9 s on 4 vCPUs (AMD EPYC 9R45).", "Gaussian-process model of a hybrid's correction to the bands, 4 runs: 1 to 2 s each on 4 vCPUs (Intel Xeon), summing to 6 s.", "HSE06+SOC single point with band energies, 5 runs (5 atoms, 36 k-points, light settings): from 59 s (bands at 18 k-points) to 11 min (bands at 173 k-points) on 16 vCPUs, summing to 16 min.", "BoltzTraP2, band interpolation and Boltzmann transport, 2 runs (5 atoms, 6 bands): 56 s (139 irreducible k-points) and 58 s (171 irreducible k-points) on 4 vCPUs (Intel Xeon).", "BoltzTraP2, band interpolation and search for valleys (5 atoms, 6 bands, 139 irreducible k-points): 29 s on 4 vCPUs (Intel Xeon).", "Together these used 4.6 vCPU-hours."]}}